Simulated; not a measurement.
{"formula": "TiWO4", "space_group": "Cmmm", "property": "surface energy and band edges", "of": {"face": "(0 1 0)", "terminations": ["O, with TiWO2 at 1.39 Å beneath it as cut", "O, with TiWO2 at 1.40 Å beneath it as cut"]}, "method": {"name": "r²SCAN+U (U = 1.4 eV on Ti and 3 eV on W) on a slab", "program": "dft"}, "notes": ["The cut breaks 10.1 Ti–O (1.95 Å) bonds per nm², for the two new faces together.", "The slab's two sides differ, so its energy and stress are their means, and any pair of numbers is in the order of the terminations.", "In the slab, the orbitals that have a U started from the crystal's own filling. The free atoms were slightly shaken. The outer ions' other fillings weren't searched, and one may lie lower.", "The slab is bare and stoichiometric. A learned potential (PET-OMat) chose its cut and starting positions, from which r²SCAN+U relaxed it, with its middle held.", "The values leave out spin–orbit coupling.", "The remaining notes are on the crystal's structure and ground state.", "The gap in r²SCAN+U may be too narrow, but a U on Mo or W can also open a gap in a crystal that is really a metal.", "The magnetic orders were compared without spin–orbit coupling, which is strong on W, and can change which is lowest.", "r²SCAN+U can choose the wrong magnetic order, or give one to a crystal that really has none."], "caution": "Some of these results are doubtful; see the notes after them.", "structure": {"cell": {"a": 6.565, "b": 6.678, "c": 3.023}, "sites": [["Ti", "2a", 0, 0, 0], ["W", "2c", 0.5, 0, 0.5], ["O", "4h", 0.195, 0, 0.5], ["O", "4i", 0, 0.2913, 0]], "relaxed_in": "r²SCAN+U (U = 1.4 eV on Ti and 3 eV on W)", "starting_structure": "a calculated one from the Alexandria database", "slab": {"atoms": 48, "thickness_A": 13.4, "surface_cell": {"a": 6.05, "b": 6.57, "gamma": 90.0}}}, "values": {"mean_surface_energy_J_per_m2": null, "ionisation_energy_eV": null, "electron_affinity_eV": null}, "ground_state": {"method": "r²SCAN+U", "program": "dft", "energy_above_hull_meV_per_atom": 19, "magnetic_order": "antiferromagnetic"}, "notes_on_the_results": {"notes": ["The slab, or the cell that it's set against, may not have kept the crystal's state of spins and orbitals, since the slab has under a quarter of that cell's gap. So its figures are unreliable, and none is given as a value.", "The remaining notes are on the crystal's structure and ground state.", "Another structure of this formula, one from the Materials Project in space group P2/m, lies 6 meV per atom below the crystal.", "In rougher runs, whose k-points may differ, another magnetic order lies only 2.3 meV per W above the one that is given, and has a gap in r²SCAN+U that is about 0.4 eV narrower.", "Against the structure on which the magnetic orders were first compared, the lowest one's relaxation strains the crystal by up to 2.9% and shifts atoms by up to 0.04 Å.", "A U works against bonds between atoms of Mo or W, and favours moments in their place. In this crystal, atoms of Mo or W have moments, and their polyhedra share edges or faces. Not all such neighbours really bond. But if these do, their moments, their couplings and the gap may be false, and a form with shorter bonds may be more stable. An oxide may also seem much more stable than it is: of 36 with such moments, the U lowered the energy above the hull in 28, and by over 100 meV per atom in 11."], "on_the_method": {"known_error": "None applies, since it gives no value."}}, "run_times": {"this_property": ["The learned potential PET-OMat, first guess at the structure, which DFT may not use (24 atoms): 8 s on 4 vCPUs (AMD EPYC).", "The learned potential PET-OMat, screening and relaxations of candidate slabs, 5 runs: from 14 s (at most 96 atoms) to 10 min (at most 200 atoms, 9 faces) on 16 vCPUs (AMD EPYC), summing to 21 min.", "r²SCAN+U relaxation in a fixed cell, 8 runs (spin-polarised): from 2.4 min (24 atoms, 112 k-points, 9 steps) to 16 min (168 atoms, 8 k-points, cell with vacuum, 8 steps) on 16 vCPUs (AMD EPYC), summing to 57 min.", "r²SCAN+U single point, 9 runs (spin-polarised): from 15 s (24 atoms, 150 k-points) to 4.7 min (168 atoms, 8 k-points, cell with vacuum) on 16 vCPUs (AMD EPYC), summing to 19 min.", "r²SCAN+U single point with band energies, 2 runs (spin-polarised): 14 s (24 atoms, 90 k-points, bands at 1 k-point) and 13 min (168 atoms, 8 k-points, bands at 17 k-points, cell with vacuum) on 16 vCPUs (AMD EPYC).", "r²SCAN+U single point with band energies (24 atoms, 36 k-points, bands at 1 k-point, spin-polarised): 16 s on 4 vCPUs (AMD EPYC).", "HSE06 single point with band energies, 2 runs (24 atoms, 36 k-points, spin-polarised): 68 s (bands at 3 k-points) and 70 s (bands at 4 k-points) on 16 vCPUs (AMD EPYC).", "PBEsol+U single point, 2 runs (24 atoms, 3×3×3 k-mesh, spin-polarised): 12 to 21 s each on 4 vCPUs (AMD EPYC).", "PBEsol+U search for the lowest filling of the orbitals (24 atoms, 3×3×3 k-mesh, spin-polarised, light settings): 50 s on 4 vCPUs (AMD EPYC).", "HSE06 single point (120 atoms, 6 k-points, spin-polarised, cell with vacuum): 5.9 h on 32 vCPUs (Intel Xeon).", "Together these used 220 vCPU-hours.", "These runs were for 3 cuts of its faces together."]}}